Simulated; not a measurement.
{"formula": "Ti3Si", "space_group": "Pmmn", "property": "plasma frequency and Fermi velocity", "method": {"name": "r²SCAN", "program": "The DFT code and BoltzTraP2 26.3.1", "known_error": "In our tests on 28 metals, its plasma frequencies missed the measured ones by 13% in the median and were mostly too high, most of all in the magnets Fe and FeSn, at 1.7 and 2.6 times the measured."}, "notes": ["BoltzTraP2 interpolated the bands from 686 irreducible k-points. The sums over the Fermi surface are at 300 K, without spin–orbit coupling. The plasma frequency is Drude's, unscreened. All electrons are taken to have one mean free path λ, which isn't calculated. Correlations that make electrons heavier are left out."], "values": {"plasma_frequency_eV": 2.55, "rms_fermi_velocity_1e5_m_per_s": 2.53, "resistivity_times_mean_free_path_1e-16_ohm_m2": 20.4, "lowest_plasma_frequency_eV": 2.35, "highest_plasma_frequency_eV": 2.78, "resistivity_times_mean_free_path_along_best_axis_1e-16_ohm_m2": 17.9, "resistivity_times_mean_free_path_along_worst_axis_1e-16_ohm_m2": 23.0}, "structure": {"origin_choice": 2, "cell": {"a": 4.475, "b": 5.398, "c": 5.113}, "sites": [["Ti", "2a", 0.25, 0.25, 0.1188], ["Ti", "4e", 0.25, 0.0029, 0.6495], ["Si", "2b", 0.25, 0.75, 0.1745]], "relaxed_in": "r²SCAN", "starting_structure": "a calculated one from the Open Quantum Materials Database"}, "ground_state": {"method": "r²SCAN", "program": "dft", "energy_above_hull_meV_per_atom": 56, "magnetic_order": "none"}, "notes_on_the_results": {"notes": ["The plasma frequency is 2.78 eV along b, 2.49 along a and 2.35 along c, with a root mean square of 2.55. On their own k-mesh, these sums have 0.60 states per eV and atom at the Fermi level.", "The resistivity times λ is 17.9 × 10⁻¹⁶ Ω m² along b, 21.0 along a and 23.0 along c, with a harmonic mean of 20.4.", "The remaining notes are on the crystal's structure and ground state.", "Another structure of this formula, one from the Materials Project in space group P4_2/n, lies 48 meV per atom below the crystal."]}, "run_times": {"this_property": ["r²SCAN single point with band energies (8 atoms, 360 k-points, bands at 112 k-points): 17 s on 4 vCPUs (Intel Xeon).", "r²SCAN single point with band energies, 4 runs (8 atoms, 360 k-points): from 7 s (bands at 275 k-points) to 10 s (bands at 320 k-points) on 16 vCPUs (AMD EPYC), summing to 34 s.", "BoltzTraP2, band interpolation and Boltzmann transport, 3 runs (8 atoms, 8 bands): from 4 s (112 irreducible k-points) to 6 s (686 irreducible k-points) on 4 vCPUs (AMD EPYC), summing to 14 s.", "Together these used 11 vCPU-minutes."]}}